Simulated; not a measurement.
{"formula": "Ag2SO4", "space_group": "Fddd", "property": "surface energy and band edges", "of": {"face": "(1 1 1)", "termination": "Ag, with O at 0.64 Å beneath it as cut"}, "method": {"name": "r²SCAN on a slab, with HSE06 for the band edges that are marked so", "program": "dft", "known_error": "In our tests on ten faces, ionisation energies were on average 0.4 eV off in HSE06 and 0.8 in r²SCAN, and up to 1.1 and 1.7 too low (MgO), and seven faces' affinities 0.3 and 0.4 eV off on average, and up to 0.9 and 1.2; the surface energy is untested."}, "notes": ["The cut breaks 14.5 Ag–O (2.36 to 2.49 Å) bonds per nm², for the two new faces together.", "The slab is bare and stoichiometric. A learned potential (PET-OMat) chose its cut and starting positions, from which r²SCAN relaxed it, with its middle held. A reconstruction may have been missed.", "The remaining notes are on the crystal's structure and ground state.", "r²SCAN puts Cu's and Ag's filled d levels too high, so such a compound's gap is typically 0.8 to 1.5 eV too narrow, and can close."], "caution": "The crystal's structure or ground state is in some doubt; see the notes after the results.", "values": {"surface_energy_J_per_m2": 0.33, "ionisation_energy_eV": 5.7, "electron_affinity_eV": 4.01, "ionisation_energy_hse06_eV": 6.56, "electron_affinity_hse06_eV": 3.55, "gap_at_face_eV": 1.69, "tensile_surface_stress_averaged_over_directions_N_per_m": 0.8, "outer_atoms_move_out_from_slab_middle_A": {"Ag": -0.36}}, "structure": {"origin_choice": 2, "cell": {"a": 5.573, "b": 10.963, "c": 12.541}, "sites": [["Ag", "16f", 0.125, 0.4263, 0.125], ["S", "8a", 0.125, 0.125, 0.125], ["O", "32h", 0.0267, 0.2955, 0.4436]], "relaxed_in": "r²SCAN", "starting_structure": "a measured one from the Crystallography Open Database", "slab": {"atoms": 70, "thickness_A": 23.1, "surface_cell": {"a": 6.15, "b": 6.86, "gamma": 79.4}}}, "ground_state": {"method": "r²SCAN", "program": "dft", "energy_above_hull_meV_per_atom": 0, "magnetic_order": "none"}, "notes_on_the_results": {"notes": ["The remaining notes are on the crystal's structure and ground state.", "Its cell's b ends 7% longer than in the measured structure from which it began, which is beyond the usual error."]}, "run_times": {"this_property": ["The learned potential PET-OMat, first guess at the structure, which DFT may not use (14 atoms): 8 s on 4 vCPUs (Intel Xeon).", "The learned potential PET-OMat, screening and relaxations of candidate slabs, 3 runs (at most 128 atoms): from 86 s (1 face) to 12 min (13 faces) on 16 vCPUs (AMD EPYC), summing to 16 min.", "r²SCAN relaxation in a fixed cell, 6 runs (9 k-points, cell with vacuum): from 12 s (28 atoms, 7 steps) to 49 s (70 atoms, 7 steps) on 16 vCPUs (AMD EPYC), summing to 2.6 min.", "r²SCAN single point, 4 runs (cell with vacuum): from 15 s (42 atoms, 16 k-points) to 35 s (70 atoms, 12 k-points) on 16 vCPUs (AMD EPYC), summing to 92 s.", "r²SCAN single point, 8 runs: from 10 s (14 atoms, 4×4×4 k-mesh) to 39 s (28 atoms, 16 k-points, cell with vacuum) on 4 vCPUs (AMD EPYC), summing to 2.5 min.", "r²SCAN single point with band energies, 3 runs (cell with vacuum): from 37 s (42 atoms, 12 k-points, bands at 29 k-points) to 49 s (70 atoms, 12 k-points, bands at 20 k-points) on 16 vCPUs (AMD EPYC), summing to 2.1 min.", "r²SCAN single point with band energies, 2 runs (14 atoms, bands at 1 k-point): 6 s (45 k-points) and 7 s (4×4×4 k-mesh) on 4 vCPUs (AMD EPYC).", "HSE06 single point with band energies (14 atoms, 4×4×4 k-mesh, bands at 1 k-point): 17 s on 16 vCPUs (AMD EPYC).", "HSE06 single point, 3 runs (cell with vacuum): from 23 s (28 atoms, 6 k-points) to 41 s (42 atoms, 4 k-points) on 16 vCPUs (AMD EPYC), summing to 1.7 min.", "Together these used 6.8 vCPU-hours.", "These runs were for 3 cuts of its faces together."]}}